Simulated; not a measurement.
{"molecule": "RhOCl2", "what": "How dichlorooxorhodium ionises, takes up an electron and breaks into ions, in the gas", "formula": "Cl2ORh", "about": "Each species is calculated as one molecule in vacuum, in its lowest form found. Molecules are chosen to fill series, and some have never been made.", "series": ["The ions of MOCl2, in the gas", "The ions of Rh(O)X2, in the gas", "The ions of RhOClₙ, in the gas", "Ions by the loss of O from MOCl2, in the gas", "Ions by the loss of O from Rh(O)X2, in the gas", "Ions by the loss of O from RhOClₙ, in the gas", "Ions by the loss of Cl from MOCl2, in the gas", "Ions by the loss of X from Rh(O)X2, in the gas"], "method": {"program": "PySCF 2.15.1, with density fitting. Our own code converges most of its orbitals, by direct minimisation, moves the atoms, and does some of its sums in a faster order.", "structures": "Relaxed in ωB97X-D3(BJ) and def2-TZVP (def2-SVP on C and H past 12 atoms), with core potentials beyond Kr, and with diffuse s and p functions for an anion. Differences of its forces gave the harmonic vibrations. Hirshfeld's charges and spins rest on spherical, spin-restricted Hartree–Fock atoms in their ground configurations, with fractional fillings.", "search": "A neutral's shapes, conformers and spins were searched with the learned potential OrbMol-v2, and then with DFT. Each ion was relaxed in its likely spins, first in def2-SVP, from the neutral's structure, from forms that the potential proposed and, with up to 8 atoms, from stretched and bent ones. It's the lowest form that any start reached, even if its bonds changed. Other isomers weren't searched for, and may lie lower.", "energies": "Differences of single points on those structures, with all electrons and scalar relativity (X2C), in x2c-TZVPPall with diffuse s, p and d functions (on H, x2c-TZVPall with a diffuse s). Each electronic state is the lowest found in ωB97X-D3(BJ), and the other methods start from it. Open shells are unrestricted, and so is a singlet where that was found to lower it. The main method is ωB97M-V, whose VV10 term is added after convergence, and B2GP-PLYP is a double hybrid. Each species has the spin that is lowest in ωB97M-V, unless all three other functionals put another lower. PBE0, and r²SCAN more so, tend to spread a hole or an extra electron too widely, which makes such ions too stable. An anion counts only if it holds its electron, in ωB97M-V and at its own structure, since the energy of one that doesn't depends on the basis.", "CCSD(T)": "On BHandHLYP's determinant of the same state, in x2c-QZVPPall with diffuse s to f functions (on H, x2c-TZVPPall with diffuse s and p). The empty orbitals are cut to the natural ones with fillings over about 10⁻⁴, and MP2 adds the rest. The valence is correlated, with the outer core of groups 1 to 12 and the filled d shell of groups 13 and 14. It isn't extrapolated to a complete basis.", "shared_terms": "Every method's value includes the same spin–orbit shift, from two-component X2C with Boettger's screening, in a split-valence basis, with 30% exact and 70% non-collinear Slater exchange, whose spin part is scaled where a transition metal's spin would otherwise change. In tests that scaling itself lowered a state by up to 0.14 eV (2% of an ionisation energy), and which states had it isn't recorded. The shift can also miss much of a degenerate level's lowering, which matters most in small radicals of heavy metals. Adiabatic values and thresholds are for 0 K, with the same unscaled zero-point energies. Vertical ones have none. An affinity is positive where the anion lies below the neutral.", "neutrals_whose_search_was_refined_in_PBE0-D3(BJ)_in_dft": ["RhCl2"]}, "checks_against_measurements": ["On 24 measured vertical ionisation energies of transition metals' compounds (d⁰ and d¹⁰ halides and oxides, metallocenes and two carbonyls), ωB97M-V is off by a mean of 0.22 eV (2.3%), which passes the limit of 5% that was set beforehand, as do its trends. It had no case like this one, so this counts as unchecked.", "On 23 measured adiabatic ionisation energies of transition metals' compounds (small oxides, carbonyls, Cp compounds and three monofluorides), ωB97M-V is off by a mean of 0.22 eV (2.9%), which passes the limit of 5% that was set beforehand, as do its trends. It had no case like this one, so this counts as unchecked.", "On 36 measured adiabatic electron affinities of transition metals' compounds (mostly oxides and carbonyls, with only two halides), ωB97M-V is off by a mean of 0.20 eV (9.8%), which passes the limit of 12% that was set beforehand, as do its trends. It had no case like this one, so this counts as unchecked.", "On 14 measured vertical detachment energies (two thirds of them of metal halides' closed-shell anions), ωB97M-V is off by a mean of 0.13 eV (2.7%), but that is too few to judge. It gave no value for 1 more. Its mean signed error is -2.0%, and its largest is 0.22 eV. Its differences between related molecules are 17% off, and 5 of the 5 that are clearly not zero have the right sign. The other methods' mean errors are PBE0-D3(BJ) 11.1% on 14, r²SCAN-D4 15.0% on 14, B2GP-PLYP-D3(BJ) 5.4% on 14, CCSD(T) 1.2% on 14.", "On 16 measured thresholds of dissociative ionisation (of halomethanes, three hydrides and three carbonyls), ωB97M-V is off by a mean of 0.25 eV (2.1%), which passes the limit of 3% that was set beforehand, as do its trends. It had no case like this one, so this counts as unchecked.", "Vertical affinities and the other thresholds have no check of their own."], "check_of_the_search": "120 of these molecules, of up to 25 atoms, were drawn at random and calculated again from other starts, with twice the search. Of 63 main-group ones, 59 kept their ionisation energies and adiabatic affinity within 0.05 eV (about 0.5% of an ionisation energy), and in 1 a value changed by over 0.2 eV or only one search found the ion. Of 57 with a transition metal, 54 kept their ionisation energies and adiabatic affinity within 0.05 eV (about 0.5% of an ionisation energy), and in none a value changed by over 0.2 eV or only one search found the ion.", "check_in_a_second_code": "Psi4 1.11 repeated ωB97M-V's single points for 56 small molecules drawn at random, from its own first guess and with no search for the electronic state. Of 99 adiabatic ionisation energies and affinities, 88 agree within 0.02 eV (about 0.2% of an ionisation energy, or 1% of an affinity), and 9 differ by over 0.1 eV. In 8 of those Psi4's total energies are the higher, as they would be if it stopped in a higher state. The median difference is 0.3 meV. ", "doubts": ["Some of these results are doubtful; see the notes after them."], "ionisation": {"vertical_ionisation_energy": {"eV": {"ωB97M-V": 10.72, "PBE0-D3(BJ)": 10.42, "r²SCAN-D4": 10.08, "B2GP-PLYP-D3(BJ)": 10.53, "CCSD(T)": 10.48}, "agreement": "They agree on its sign, and span 0.64 eV (6% of ωB97M-V's).", "of_which_eV": {"spin–orbit": -0.02}}, "adiabatic_ionisation_energy": {"eV": {"ωB97M-V": 10.63, "PBE0-D3(BJ)": 10.34, "r²SCAN-D4": 10.02, "B2GP-PLYP-D3(BJ)": 10.49, "CCSD(T)": 10.42}, "agreement": "They agree on its sign, and span 0.61 eV (6% of ωB97M-V's).", "of_which_eV": {"zero-point": 0.0, "spin–orbit": -0.01}}, "the_ion's_relaxation_from_the_neutral's_structure_in_ωB97M-V_eV": -0.09, "the_orbital_that_is_emptied_in_ωB97M-V": {"percent_on": {"Cl 3p": 57, "Rh 4d": 43}, "rms_radius_Å": 1.8, "without_that_electron_it_is_a": "triplet"}}, "attachment": {"vertical_electron_affinity": {"eV": {"ωB97M-V": 3.06, "PBE0-D3(BJ)": 2.81, "r²SCAN-D4": 2.53, "B2GP-PLYP-D3(BJ)": 2.63, "CCSD(T)": 2.85}, "agreement": "They agree on its sign, and span 0.53 eV (17% of ωB97M-V's).", "of_which_eV": {"spin–orbit": 0.05}}, "adiabatic_electron_affinity": {"eV": {"ωB97M-V": 3.62, "PBE0-D3(BJ)": 3.4, "r²SCAN-D4": 3.22, "B2GP-PLYP-D3(BJ)": 3.35, "CCSD(T)": 3.45}, "agreement": "They agree on its sign, and span 0.40 eV (11% of ωB97M-V's).", "of_which_eV": {"zero-point": 0.03, "spin–orbit": 0.0}}, "anion's_vertical_detachment_energy": {"eV": {"ωB97M-V": 4.3, "PBE0-D3(BJ)": 4.08, "r²SCAN-D4": 3.79, "B2GP-PLYP-D3(BJ)": 4.66, "CCSD(T)": 4.01}, "agreement": "They agree on its sign, and span 0.87 eV (20% of ωB97M-V's).", "of_which_eV": {"spin–orbit": -0.03}}, "the_ion's_relaxation_from_the_neutral's_structure_in_ωB97M-V_eV": -0.59, "the_extra_electron's_orbital_in_the_relaxed_anion_in_ωB97M-V": {"percent_on": {"Rh 4d": 48, "Cl 3p": 27, "O 2p": 23}, "rms_radius_Å": 1.7, "without_that_electron_it_is_a": "doublet"}}, "breaking": {"a_threshold_is": "The least energy that an electron has to bring, for two parts at rest in their lowest forms. An ion can appear later than that, since no barrier or rate of breaking is calculated, and attachment happens only at the molecule's resonances, which aren't calculated either. A negative threshold means that the step gives out energy. To break a bond into neutrals or an ion pair, an electron usually has to excite the molecule first, which can take several eV more than the energy given. Only the breaks that are listed were calculated, and another, such as one within a ligand or the loss of H2 or HX, may need less.", "breaks": [{"parts": [{"species": "RhCl2", "name": "rhodium dichloride", "spins": {"RhCl2": "quartet", "RhCl2⁺": "quintet", "RhCl2⁻": "triplet"}, "in_ωB97M-V_eV": {"adiabatic ionisation energy": 10.34, "adiabatic electron affinity": 3.38}}, {"species": "O", "name": "oxygen atom", "spins": {"O": "triplet", "O⁺": "quartet", "O⁻": "doublet"}, "in_ωB97M-V_eV": {"adiabatic ionisation energy": 13.79, "adiabatic electron affinity": 1.47}}], "thresholds": [{"bond dissociation energy at 0 K": "RhOCl2 → RhCl2 + O", "eV": {"ωB97M-V": 3.12, "PBE0-D3(BJ)": 3.37, "r²SCAN-D4": 4.05, "B2GP-PLYP-D3(BJ)": 4.03, "CCSD(T)": 3.66}, "agreement": "They agree on its sign, and span 0.93 eV (30% of ωB97M-V's).", "of_which_eV": {"zero-point": -0.09, "spin–orbit": -0.03}}, {"dissociative ionisation": "e⁻ + RhOCl2 → RhCl2⁺ + O + 2 e⁻", "eV": {"ωB97M-V": 13.46, "PBE0-D3(BJ)": 13.37, "r²SCAN-D4": 13.73, "B2GP-PLYP-D3(BJ)": 13.94, "CCSD(T)": 13.79}, "agreement": "They agree on its sign, and span 0.57 eV (4% of ωB97M-V's).", "of_which_eV": {"zero-point": -0.09, "spin–orbit": -0.07}, "dissociation_energy_of_RhOCl2⁺_into_these_in_ωB97M-V_eV": 2.82}, {"dissociative ionisation": "e⁻ + RhOCl2 → RhCl2 + O⁺ + 2 e⁻", "eV": {"ωB97M-V": 16.9, "PBE0-D3(BJ)": 17.2, "r²SCAN-D4": 17.74, "B2GP-PLYP-D3(BJ)": 17.68, "CCSD(T)": 17.16}, "agreement": "They agree on its sign, and span 0.84 eV (5% of ωB97M-V's).", "of_which_eV": {"zero-point": -0.09, "spin–orbit": -0.03}, "dissociation_energy_of_RhOCl2⁺_into_these_in_ωB97M-V_eV": 6.27}, {"dissociative attachment": "e⁻ + RhOCl2 → RhCl2⁻ + O", "eV": {"ωB97M-V": -0.26, "PBE0-D3(BJ)": 0.19, "r²SCAN-D4": 0.87, "B2GP-PLYP-D3(BJ)": 0.58, "CCSD(T)": 0.28}, "agreement": "They disagree on its sign, and span 1.13 eV (435% of ωB97M-V's).", "of_which_eV": {"zero-point": -0.1, "spin–orbit": -0.05}, "dissociation_energy_of_RhOCl2⁻_into_these_in_ωB97M-V_eV": 3.36}, {"dissociative attachment": "e⁻ + RhOCl2 → RhCl2 + O⁻", "eV": {"ωB97M-V": 1.65, "PBE0-D3(BJ)": 2.0, "r²SCAN-D4": 2.56, "B2GP-PLYP-D3(BJ)": 2.66, "CCSD(T)": 2.27}, "agreement": "They agree on its sign, and span 1.01 eV (61% of ωB97M-V's).", "of_which_eV": {"zero-point": -0.09, "spin–orbit": -0.03}, "dissociation_energy_of_RhOCl2⁻_into_these_in_ωB97M-V_eV": 5.27}, {"ion pair": "e⁻ + RhOCl2 → RhCl2⁺ + O⁻ + e⁻", "eV": {"ωB97M-V": 11.99, "PBE0-D3(BJ)": 12.0, "r²SCAN-D4": 12.24, "B2GP-PLYP-D3(BJ)": 12.57, "CCSD(T)": 12.39}, "agreement": "They agree on its sign, and span 0.58 eV (5% of ωB97M-V's).", "of_which_eV": {"zero-point": -0.09, "spin–orbit": -0.07}}]}, {"parts": [{"species": "RhOCl", "name": "chlorooxorhodium", "spins": {"RhOCl": "triplet", "RhOCl⁺": "doublet", "RhOCl⁻": "quartet"}, "in_ωB97M-V_eV": {"adiabatic ionisation energy": 10.03, "adiabatic electron affinity": 3.04}}, {"species": "Cl", "name": "chlorine atom", "spins": {"Cl": "doublet", "Cl⁺": "triplet", "Cl⁻": "singlet"}, "in_ωB97M-V_eV": {"adiabatic ionisation energy": 12.99, "adiabatic electron affinity": 3.59}}], "thresholds": [{"bond dissociation energy at 0 K": "RhOCl2 → RhOCl + Cl", "eV": {"ωB97M-V": 2.65, "PBE0-D3(BJ)": 2.87, "r²SCAN-D4": 3.21, "B2GP-PLYP-D3(BJ)": 2.98, "CCSD(T)": 2.88}, "agreement": "They agree on its sign, and span 0.56 eV (21% of ωB97M-V's).", "of_which_eV": {"zero-point": -0.05, "spin–orbit": -0.05}}, {"dissociative ionisation": "e⁻ + RhOCl2 → RhOCl⁺ + Cl + 2 e⁻", "eV": {"ωB97M-V": 12.68, "PBE0-D3(BJ)": 12.79, "r²SCAN-D4": 12.98, "B2GP-PLYP-D3(BJ)": 13.18, "CCSD(T)": 12.83}, "agreement": "They agree on its sign, and span 0.50 eV (4% of ωB97M-V's).", "of_which_eV": {"zero-point": -0.05, "spin–orbit": -0.11}, "dissociation_energy_of_RhOCl2⁺_into_these_in_ωB97M-V_eV": 2.04}, {"dissociative ionisation": "e⁻ + RhOCl2 → RhOCl + Cl⁺ + 2 e⁻", "eV": {"ωB97M-V": 15.63, "PBE0-D3(BJ)": 15.84, "r²SCAN-D4": 16.24, "B2GP-PLYP-D3(BJ)": 15.86, "CCSD(T)": 15.78}, "agreement": "They agree on its sign, and span 0.61 eV (4% of ωB97M-V's).", "of_which_eV": {"zero-point": -0.05, "spin–orbit": -0.02}, "dissociation_energy_of_RhOCl2⁺_into_these_in_ωB97M-V_eV": 5.0}, {"dissociative attachment": "e⁻ + RhOCl2 → RhOCl⁻ + Cl", "eV": {"ωB97M-V": -0.39, "PBE0-D3(BJ)": -0.04, "r²SCAN-D4": 0.43, "B2GP-PLYP-D3(BJ)": 0.12, "CCSD(T)": -0.05}, "agreement": "They disagree on its sign, and span 0.82 eV (210% of ωB97M-V's).", "of_which_eV": {"zero-point": -0.06, "spin–orbit": -0.04}, "dissociation_energy_of_RhOCl2⁻_into_these_in_ωB97M-V_eV": 3.23}, {"dissociative attachment": "e⁻ + RhOCl2 → RhOCl + Cl⁻", "eV": {"ωB97M-V": -0.94, "PBE0-D3(BJ)": -0.65, "r²SCAN-D4": -0.36, "B2GP-PLYP-D3(BJ)": -0.53, "CCSD(T)": -0.64}, "agreement": "They agree on its sign, and span 0.58 eV (62% of ωB97M-V's).", "of_which_eV": {"zero-point": -0.05, "spin–orbit": -0.01}, "dissociation_energy_of_RhOCl2⁻_into_these_in_ωB97M-V_eV": 2.68}, {"ion pair": "e⁻ + RhOCl2 → RhOCl⁺ + Cl⁻ + e⁻", "eV": {"ωB97M-V": 9.09, "PBE0-D3(BJ)": 9.28, "r²SCAN-D4": 9.41, "B2GP-PLYP-D3(BJ)": 9.67, "CCSD(T)": 9.31}, "agreement": "They agree on its sign, and span 0.58 eV (6% of ωB97M-V's).", "of_which_eV": {"zero-point": -0.05, "spin–orbit": -0.07}}]}], "notes": ["In ωB97M-V the lowest dissociative ionisation here is e⁻ + RhOCl2 → RhOCl⁺ + Cl + 2 e⁻, at 12.68 eV. It's the lowest in the other methods too.", "In ωB97M-V the lowest dissociative attachment here is e⁻ + RhOCl2 → RhOCl + Cl⁻, at -0.94 eV. It's the lowest in the other methods too."]}, "structures": [{"species": "RhOCl2", "spin": "doublet", "⟨S²⟩_in_ωB97M-V": 0.76, "spins_relaxed": ["doublet", "quartet", "sextet"], "electronic_energies_of_other_low_spins_over_this_one_eV": {"quartet": {"ωB97M-V": 0.62, "PBE0-D3(BJ)": 0.55, "r²SCAN-D4": 0.46, "B2GP-PLYP-D3(BJ)": 1.05}}, "starts_relaxed": {"by the learned potential": 42, "by DFT": 15}, "in_ωB97X-D3(BJ)": {"parts": [{"part": "Rh", "count": 1, "Hirshfeld_charge_e": 0.55, "Hirshfeld_spin": 0.55}, {"part": "O", "count": 1, "distances_Å": {"Rh–O": 1.62}, "Hirshfeld_charge_e": -0.19, "Hirshfeld_spin": 0.43}, {"part": "Cl", "count": 2, "distances_Å": {"Rh–Cl": 2.182}, "Hirshfeld_charge_e": -0.18, "Hirshfeld_spin": 0.01}], "angles_degrees": {"Cl–Rh–Cl": [113], "Cl–Rh–O": [124]}, "zero_point_energy_eV": 0.145, "harmonic_wavenumbers_cm⁻¹": "107 114 207 404 437 1070", "atoms_Å": "Rh 0.000 0.000 0.000; O -0.970 -0.865 -0.967; Cl -0.569 0.669 1.997; Cl 2.024 0.605 -0.545"}}, {"species": "RhOCl2⁺", "spin": "triplet", "⟨S²⟩_in_ωB97M-V": 2.02, "spins_relaxed": ["singlet", "triplet", "quintet"], "electronic_energies_of_other_low_spins_over_this_one_eV": {"singlet": {"ωB97M-V": 0.03, "PBE0-D3(BJ)": 0.09, "r²SCAN-D4": 0.07, "B2GP-PLYP-D3(BJ)": -0.49}}, "starts_relaxed": {"by the learned potential": 60, "by DFT": 25}, "in_ωB97X-D3(BJ)": {"parts": [{"part": "Rh", "count": 1, "Hirshfeld_charge_e": 0.78, "Hirshfeld_spin": 0.93}, {"part": "O", "count": 1, "distances_Å": {"Rh–O": 1.625}, "Hirshfeld_charge_e": -0.05, "Hirshfeld_spin": 0.5}, {"part": "Cl", "count": 2, "distances_Å": {"Rh–Cl": 2.109}, "Hirshfeld_charge_e": 0.14, "Hirshfeld_spin": 0.28}], "angles_degrees": {"Cl–Rh–Cl": [119], "Cl–Rh–O": [121]}, "zero_point_energy_eV": 0.149, "harmonic_wavenumbers_cm⁻¹": "74 108 230 450 512 1026", "atoms_Å": "Rh 0.000 0.000 0.000; O -1.017 -0.691 -1.062; Cl -0.634 0.462 1.958; Cl 1.987 0.445 -0.549"}}, {"species": "RhOCl2⁻", "spin": "triplet", "⟨S²⟩_in_ωB97M-V": 2.01, "spins_relaxed": ["singlet", "triplet", "quintet"], "electronic_energies_of_other_low_spins_over_this_one_eV": {"singlet": {"ωB97M-V": 0.24, "PBE0-D3(BJ)": 0.24, "r²SCAN-D4": 0.26, "B2GP-PLYP-D3(BJ)": 0.25, "note": "This is a mixture of spins (⟨S²⟩ is 0.81 in ωB97M-V), so the pure singlet's gap may differ much. It's probably about twice as large."}}, "starts_relaxed": {"by the learned potential": 60, "by DFT": 25}, "in_ωB97X-D3(BJ)": {"parts": [{"part": "Rh", "count": 1, "Hirshfeld_charge_e": 0.28, "Hirshfeld_spin": 1.16}, {"part": "O", "count": 1, "distances_Å": {"Rh–O": 1.679}, "Hirshfeld_charge_e": -0.35, "Hirshfeld_spin": 0.72}, {"part": "Cl", "count": 2, "distances_Å": {"Rh–Cl": 2.327}, "Hirshfeld_charge_e": -0.46, "Hirshfeld_spin": 0.06}], "angles_degrees": {"Cl–Rh–Cl": [145], "Cl–Rh–O": [107]}, "zero_point_energy_eV": 0.119, "harmonic_wavenumbers_cm⁻¹": "88 118 119 290 327 970", "atoms_Å": "Rh 0.000 0.000 0.000; O -0.989 -0.908 -1.008; Cl -1.196 0.416 1.952; Cl 2.014 0.333 -1.118"}}], "notes_on_the_results": {"doubts": ["ωB97M-V is 0.62 eV from CCSD(T) for e⁻ + RhOCl2 → RhCl2 + O⁻ (and over 0.35 eV for 3 more thresholds), so the main value is unsure.", "CCSD(T) is unsure, since its triples move it by 1.00 eV for e⁻ + RhOCl2 → RhCl2⁻ + O (and over 0.6 eV for 4 more thresholds).", "The methods disagree on the spin of RhOCl2⁺: the singlet is lower in B2GP-PLYP-D3(BJ), by up to 0.49 eV. The relaxed RhOCl2⁺ is taken as the triplet in every method.", "The methods disagree on the spin of RhCl2⁺: the triplet is lower in ωB97M-V, by up to 0.05 eV. The relaxed RhCl2⁺ is taken as the quintet in every method.", "The methods disagree on the spin of RhOCl⁺: the quartet is lower in r²SCAN-D4, by up to 0.08 eV. The relaxed RhOCl⁺ is taken as the doublet in every method.", "In the reference determinant of CCSD(T), RhOCl⁺ is a mixture of spins (⟨S²⟩ is 1.16, against 0.75 for a pure doublet), which makes CCSD(T) and B2GP-PLYP-D3(BJ) less sure.", "In the reference determinant of CCSD(T), RhOCl2⁻ at the neutral's structure is a mixture of spins (⟨S²⟩ is 0.52, against 0.00 for a pure singlet), which makes CCSD(T) and B2GP-PLYP-D3(BJ) less sure.", "In the reference determinant of B2GP-PLYP-D3(BJ), RhOCl2 at the anion's structure is a mixture of spins (⟨S²⟩ is 1.34, against 0.75 for a pure doublet), which makes B2GP-PLYP-D3(BJ) less sure."]}, "run_times": ["search over shapes, conformers and spins, with the learned potential OrbMol-v2, 2 runs (3 to 4 atoms): 15 to 21 s each on 4 vCPUs (AMD EPYC).", "ωB97X-D3(BJ) relaxations of a neutral species, with its vibrations, and its single points in four functionals and with spin–orbit coupling, and its ions at that structure, its Hartree–Fock orbitals and its dipole in small fields, in PySCF, 5 runs (1 to 4 atoms): 20 to 1,482 s each on 4 vCPUs (AMD EPYC).", "CCSD(T) in a quadruple-zeta basis, in PySCF, 6 runs (4 atoms): 548 to 1,308 s each on 16 vCPUs (AMD EPYC, Intel Xeon).", "search over the ions' shapes, conformers and spins, with the learned potential OrbMol-v2, 3 runs (3 to 4 atoms): 25 to 34 s each on 4 vCPUs (AMD EPYC).", "ωB97X-D3(BJ) relaxations of a cation, with its vibrations, and its single points in four functionals and with spin–orbit coupling, in PySCF, 5 runs (1 to 4 atoms): 7 to 1,483 s each on 4 vCPUs (AMD EPYC).", "ωB97X-D3(BJ) relaxations of an anion, with its vibrations, and its single points in four functionals and with spin–orbit coupling, in PySCF, 5 runs (1 to 4 atoms): 10 to 1,933 s each on 4 vCPUs (AMD EPYC).", "CCSD(T) in a quadruple-zeta basis, in PySCF, 12 runs (3 atoms): 196 to 671 s each on 8 vCPUs (AMD EPYC, Intel Xeon).", "CCSD(T) in a quadruple-zeta basis, in PySCF, 6 runs (1 atoms): 5 to 10 s each on 4 vCPUs (AMD EPYC).", "a repeat of two charges' ωB97M-V single points, for the orbital between them, in PySCF (4 atoms): 53 s on 4 vCPUs (AMD EPYC)."]}